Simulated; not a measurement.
{"formula": "Tl3Bi2MnTe6", "space_group": "C2/m", "property": "relaxed structure and formation energy", "method": {"name": "r²SCAN+rVV10", "program": "dft"}, "notes": ["A learned potential took the relaxation's first steps, and DFT finished it. No distortion of lower symmetry was looked for, except any that an order of spins or orbitals brings, so the crystal may be unstable against one.", "The values with spin–orbit coupling rest on a further run, with no atom moved and the spins started along c. All the others leave it out. In our tests on four compounds of Pb, formation energies lay 0.12 eV per atom below measured enthalpies on average without the coupling, and 0.03 below with it.", "The hull is built from a list of measured and predicted phases of these elements, in the same method. Most of those were relaxed by a learned potential and then loosely by DFT, which in a few left the potential's cell as it was.", "In our tests the cohesive energies of 22 transition metals missed by 0.4 eV per atom on average, and a compound carries its elements' errors in proportion.", "Without spin–orbit coupling, which lowers free atoms of Tl, Pb, Bi and Po, the cohesive energy is too high.", "The states at the Fermi level are averaged over about 0.1 eV.", "A label such as Tl1 counts that element's sites, in the structure's order.", "Our list of phases has no other structure of this formula, so none was compared.", "r²SCAN+rVV10 can give a metal moments that are too large, or that the real one lacks, and can choose the wrong order."], "values": {"formation_energy_eV_per_atom": -0.355, "energy_above_hull_meV_per_atom": 21, "cohesive_energy_eV_per_atom": 2.91, "band_gap_eV": 0.0, "states_at_fermi_level_per_eV_per_atom": 0.32, "unenhanced_sommerfeld_coefficient_mJ_per_K2_per_mol_of_atoms": 0.76, "density_g_per_cm3": 7.92, "volume_Å3_per_atom": 32.36, "magnetic_order": "ferromagnetic", "kind_of_order_is_decided_in_this_method": true, "net_moment_μB_per_formula_unit": 4.24, "formation_energy_with_spin_orbit_eV_per_atom": -0.293, "band_gap_with_spin_orbit_eV": 0.0, "states_at_fermi_level_with_spin_orbit_per_eV_per_atom": 0.34, "dimensions_of_bonding": 3, "is_polar": false, "nearest_neighbours_Å": {"Mn–Te": 2.89, "Bi–Te": 3.12, "Tl–Te": 3.29}, "neighbours": {"Tl1": "6 Te (4 at 3.29 and 2 at 3.44 Å) [TlTe₆ octahedron, angles 77 to 103°]", "Tl2": "6 Te (2 at 3.30, 2 at 3.36 and 2 at 3.38 Å) [TlTe₆ octahedron, angles 76 to 101°]", "Bi": "6 Te (2 at 3.12, 2 at 3.13 and 2 at 3.15 Å) [BiTe₆ octahedron, angles 80 to 94°]", "Mn": "6 Te (4 at 2.89 and 2 at 2.94 Å) [MnTe₆ octahedron]", "Te1": "1 Mn at 2.94 Å, 2 Bi at 3.12 Å and 3 Tl (2 at 3.36 and 1 at 3.44 Å)", "Te2": "1 Mn at 2.89 Å, 2 Bi at 3.13 and 3.15 Å and 3 Tl (1 at 3.29, 1 at 3.30 and 1 at 3.38 Å)"}, "lowest_mixture_of_other_formulas": [{"formula": "TlBiTe2", "space_group": "R-3m", "share_of_atoms": 0.667, "formation_energy_eV_per_atom": -0.345, "structure_is_from": "the Materials Project"}, {"formula": "TlMnTe2", "space_group": "R-3m", "share_of_atoms": 0.333, "formation_energy_eV_per_atom": -0.436, "structure_is_from": "Alexandria"}], "energy_above_that_mixture_meV_per_atom": 21}, "structure": {"cell": {"a": 7.641, "b": 13.243, "c": 8.09, "beta": 108.42}, "sites": [["Tl", "2a", 0, 0, 0], ["Tl", "4g", 0, 0.3204, 0], ["Bi", "4h", 0, 0.1637, 0.5], ["Mn", "2d", 0, 0.5, 0.5], ["Te", "4i", 0.2641, 0, 0.725], ["Te", "8j", 0.2258, 0.3451, 0.7162]], "relaxed_in": "r²SCAN+rVV10", "before_relaxation": {"source": "a calculated one from the Alexandria database", "space_group": "C2/m", "cell": {"a": 7.696, "b": 13.293, "c": 8.29, "beta": 107.96}, "sites": [["Tl", "2a", 0, 0, 0], ["Tl", "4g", 0, 0.3207, 0], ["Bi", "4h", 0, 0.1643, 0.5], ["Mn", "2d", 0, 0.5, 0.5], ["Te", "4i", 0.2684, 0, 0.7171], ["Te", "8j", 0.2202, 0.3483, 0.7087]]}}, "notes_on_the_results": {"notes": ["Through its 6 Te, each Tl shares edges with 6 Tl, 4 Bi and 2 Mn, and corners with 4 Bi and 2 Mn. Through its 6 Te, Bi shares edges with 6 Tl, 3 Bi and 3 Mn, and corners with 6 Tl. Through its 6 Te, Mn shares edges with 6 Tl and 6 Bi, and corners with 6 Tl.", "The formation energy is relative to hcp Tl, rhombohedral Bi, antiferromagnetic δ-Mn (lower in r²SCAN+rVV10 than its usual form) and trigonal Te.", "Its Fermi level lies about 0.6 eV below a gap of about 0.5 eV, with 1 hole between them for every 12 atoms."], "on_the_method": {"known_error": "On compounds with a large volume per atom in our tests, it missed measured formation enthalpies by 0.06 eV per atom and volumes by 1.7% on average. Its competing phases and elements may have used any of our builds. Put on one zero, their energies agreed within 0.13 meV per atom in nine of ten, but about one magnetic run in fifty ended in another state."}}, "run_times": {"relaxation_and_ground_state": ["The learned potential PET-OMat, first guess at the structure, which DFT may not use (12 atoms): 7 s on 4 vCPUs (Intel Xeon).", "r²SCAN+rVV10 single point (12 atoms, 3×3×3 k-mesh, spin-polarised): 28 s on 4 vCPUs (Intel Xeon).", "r²SCAN+rVV10 single point, 13 runs (spin-polarised, light settings): from 20 s (12 atoms, 120 k-points) to 1.8 min (48 atoms, 48 k-points) on 16 vCPUs (Intel Xeon), summing to 8.9 min.", "r²SCAN+rVV10 relaxation, 3 runs (spin-polarised): from 46 s (12 atoms, 96 k-points, 7 steps) to 2.0 min (24 atoms, 126 k-points, 4 steps) on 16 vCPUs (Intel Xeon), summing to 4.1 min.", "r²SCAN+rVV10 single point with band energies (12 atoms, 240 k-points, bands at 193 k-points, spin-polarised): 55 s on 16 vCPUs (Intel Xeon).", "r²SCAN+rVV10 single point with density of states (12 atoms, 4×4×4 k-mesh, 8×8×8 k-mesh for the density of states, spin-polarised): 34 s on 16 vCPUs (Intel Xeon).", "r²SCAN+rVV10+SOC single point with density of states (12 atoms, 4×4×4 k-mesh, 8×8×8 k-mesh for the density of states): 4.9 min on 16 vCPUs (Intel Xeon).", "Together these used 5.2 vCPU-hours."]}}